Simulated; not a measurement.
{"formula": "Rh2Ge3Se3", "space_group": "R-3", "property": "point defect", "of": {"defect": "interstitial H"}, "method": {"name": "HSE06 supercell at one k-point, with the atoms held where r²SCAN left them after a search in PBEsol, and corrected for its size", "program": "VASP 6.6.1, with our DFT code for the band gap and the permittivities, our DFT code for the step to the valence-band top, and pydefect 0.10.1 for the correction", "known_error": "Hydrogen's levels were 0.09 eV from measured ones on average in eight semiconductors. Any check of this hybrid's levels against measurement, here or in the notes, used r²SCAN's step from the supercell's highest filled level to the valence-band top. None was repeated with the hybrid's own step, which is used here. That step is calculated in our DFT code, and is taken to be the same in VASP."}, "notes": ["Only its likeliest places were calculated, so a lower one may have been missed. Only the nearest neighbours are listed, so longer bonds may be left out."], "values": {"host_band_gap_eV": 0.97, "stable_charges": [1, -1], "transition_levels": [{"charges": "+1/-1", "above_valence_band_eV": 0.22, "below_conduction_band_eV": 0.75}]}, "structure": {"cell": {"a": 12.125, "c": 14.93}, "sites": [["Rh", "6c", 0, 0, 0.2469], ["Rh", "18f", 0.0011, 0.4973, 0.2491], ["Ge", "18f", 0.0106, 0.174, 0.8391], ["Ge", "18f", 0.0587, 0.6036, 0.106], ["Se", "18f", 0.0242, 0.1866, 0.3338], ["Se", "18f", 0.0509, 0.597, 0.5966]], "relaxed_in": "r²SCAN", "starting_structure": "a calculated one from the Materials Project"}, "ground_state": {"method": "r²SCAN", "program": "our DFT code", "energy_above_hull_meV_per_atom": 0, "magnetic_order": "none"}, "notes_on_the_results": {"notes": ["Charges from +1 to −1 were calculated, in a supercell of 64 atoms whose images lie 12.1 Å apart. There, at one mean-value k-point, away from Γ, VASP relaxed 15 defect structures with PBEsol, and then, with r²SCAN, the best at each charge that the defect held. A relaxation stops, often at its first step in the second functional, once it is predicted to gain under 4 meV more in the first or 8 meV in the second, and that gain is counted. One that runs out of steps may have up to 50 meV left. The size correction (after Kumagai and Oba) uses a static permittivity of 22.", "VASP then ran HSE06 on two of the defect's structures and on the perfect cell, with the atoms held. Those are the states that were stable in r²SCAN or might become so, and the hybrid hasn't tested any other charge. The valence-band top is the perfect cell's highest level, moved by HSE06's own step from its k-point to the true top, and the gap of 1.0 eV is HSE06's by our DFT code. The step from the perfect cell's highest filled level to the valence-band top is 0.70 eV, by two HSE06 runs in our DFT code on r²SCAN's structures: the perfect supercell at its one k-point, and the crystal's own cell on a k-mesh. Having only one k-point shifts that level, usually downwards through the exact exchange, and counting the step from it cancels that error.", "As the Fermi level rises through the gap, the defect's charge goes from +1 to −1. (+1/−1) lies 0.22 eV above the valence-band top and 0.75 eV below the conduction-band bottom. It takes more than one electron at once (negative U), and there the charge 0 lies 0.22 eV higher by a hydrogen-like estimate.", "Counting from the valence-band top, the study from r²SCAN's energies, in the same gap, has (+1/−1) at 0.18 eV.", "At a charge of +1, it has 1 Rh at 1.57 Å. At a charge of −1, it has 1 Ge at 1.58 Å, and one Ge atom has moved 0.8 Å towards it.", "The remaining notes are on the crystal's structure and ground state.", "At its size, the gap in r²SCAN is typically 20 to 40% too narrow, by our tests, and can be under half the real one."]}, "run_times": {"this_property": ["Our DFT code, r²SCAN single point (32 atoms, 3×3×3 k-mesh): 26 s on 4 vCPUs (AMD EPYC).", "Our DFT code, HSE06 single point with band energies (32 atoms, 32 k-points, bands at 1 k-point): 5.1 min on 32 vCPUs (AMD EPYC).", "Our DFT code, HSE06 single point (32 atoms, 32 k-points): 3.8 min on 32 vCPUs (AMD EPYC).", "Our DFT code, r²SCAN single point with band energies (32 atoms, 32 k-points, bands at 4 k-points): 14 s on 16 vCPUs (AMD EPYC).", "Our DFT code, r²SCAN DFPT Γ-point phonons, permittivity and Born charges with their ground state (32 atoms, 54 k-points, further k-points of its own for the field's response): 10 min on 16 vCPUs (AMD EPYC).", "pydefect, finite-size charge corrections, 17 runs: 2 to 4 s each on 4 vCPUs (AMD EPYC), summing to 43 s.", "Our DFT code, HSE06 single point of the perfect supercell for the step to the valence-band top (64 atoms, 1 k-point): 60 s on 16 vCPUs (Intel Xeon).", "Our DFT code, HSE06 single point with band edges for the step to the valence-band top (32 atoms, 27 k-points): 79 s on 16 vCPUs (Intel Xeon).", "Its runs, timed or not, include those on the perfect crystal, and the semilocal search for the defect's structures."]}}